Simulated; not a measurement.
{"formula": "K2CaYbBi2", "space_group": "P-4m2", "property": "orbital make-up of the electronic states", "method": {"name": "r²SCAN+rVV10, with Löwdin's projections of the states", "program": "our DFT code", "known_error": "In our tests on 61 crystals, our DFT code and VASP agreed within 0.05 eV on a centre and 1 point on a share nine times in ten, but another choice of orbitals often changes a share by 10 to 60% of itself, and typically moves a centre by 0.1 eV, or by 0.3 for an early metal's d and 0.7 for a metal's p."}, "notes": ["Our DFT code projects the states on free atoms' orbitals, made orthogonal by Löwdin's method, and our own script averages over energy, so counts and shares are approximate.", "A shell's centre is the mean energy of the middle 80% of its filled states, over all its element's atoms, and its marks are the means around their 10% and 90% points. Its count includes its share of the bonds, so a formally empty shell has one too.", "Energies are from the valence-band top, and states are counted down to −12 eV, or −17 for K 3p, Yb 5d, Bi 6s and Bi 6p. A shell may have gaps between its marks, so its centre is a mean and needn't be a level. Weight in a distant band can pull a mark far out, and the centre too.", "The shares of the highest filled and the lowest empty state are means over any states that are degenerate with them. Those within 0.3 eV can differ, since a flatter band nearby can outweigh that state.", "The empty d shell of Ca is projected on for the shares, and not for the counts.", "The d shells of Ca and Yb are wide enough to take in part of the neighbours' states, so their weight in the filled states can be too high.", "These states are calculated without spin–orbit coupling, which would split Bi 6p and Yb 4f, and could mix or swap the make-up of the band edges.", "The remaining notes are on the crystal's structure and ground state.", "r²SCAN binds trivalent Yb too weakly, by about 0.6 eV for each Yb atom beyond its usual error, and divalent YbCl₂ by 0.4, in our tests against measurement.", "r²SCAN puts ytterbium's filled 4f states too high, so the real gap may be much wider than r²SCAN's.", "With spin–orbit coupling a gap in r²SCAN+rVV10 is usually too narrow, so it needn't be nearer the real one than the gap without."], "caution": "Some of these results are doubtful; see the notes after them.", "structure": {"cell": {"a": 5.319, "c": 8.406}, "sites": [["K", "2g", 0, 0.5, 0.3648], ["Ca", "1a", 0, 0, 0], ["Yb", "1b", 0.5, 0.5, 0], ["Bi", "2g", 0, 0.5, 0.7898]], "relaxed_in": "r²SCAN+rVV10", "starting_structure": "a calculated one from the Open Quantum Materials Database"}, "values": {"filled_shells": {"K 3p": {"electrons_per_atom": 6.0, "centre_eV": -15.86, "lower_mark_eV": -15.9, "upper_mark_eV": -15.8}, "Yb 5d": {"electrons_per_atom": 1.5, "centre_eV": null, "lower_mark_eV": null, "upper_mark_eV": -1.7}, "Yb 4f": {"electrons_per_atom": 13.9, "centre_eV": -0.03, "lower_mark_eV": -0.1, "upper_mark_eV": 0.0}, "Bi 6s": {"electrons_per_atom": 1.7, "centre_eV": -10.72, "lower_mark_eV": -10.9, "upper_mark_eV": -10.5}, "Bi 6p": {"electrons_per_atom": 4.5, "centre_eV": -2.1, "lower_mark_eV": -3.2, "upper_mark_eV": -1.6}}, "shares_within_0.3_eV_of_the_valence_band_top_percent": {"Yb 4f": 99}, "shares_within_0.3_eV_of_the_conduction_band_bottom_percent": {"Yb 5d": 25, "Ca 3d": 18, "Yb 4f": 8, "Bi 6s": 5, "Bi 6p": 2, "the rest": 41}, "shares_of_the_highest_filled_state_percent": {"Yb 4f": 98, "Bi 6p": 1}, "shares_of_the_lowest_empty_state_percent": {"Yb 4f": 59, "Bi 6s": 12, "Yb 5d": 1, "the rest": 28}}, "ground_state": {"method": "r²SCAN+rVV10", "program": "our DFT code", "energy_above_hull_meV_per_atom": 7, "magnetic_order": "none"}, "notes_on_the_results": {"notes": ["Part of Yb 5d lies far down, among the s bands, which pull its lower mark down to −10.7 eV, and can pull its centre too, which comes out at −3.45 eV, so neither is given as a value.", "The highest energy at which K 3p holds most of the states is −15.80 eV, and the next band begins 4.75 eV above that.", "The rest of the states lies in shells that aren't named, such as most elements' outer s, or in no orbital, as between the atoms. At the conduction-band bottom it is so large that the named shells are a poor description. Most metals' empty p shells aren't projected on, so their neighbours' counts and shares take in part of that weight.", "The remaining notes are on the crystal's structure and ground state.", "Spin–orbit coupling takes the ground state's density of states at the Fermi level from 0.00 to 2.48 per eV per atom."]}, "run_times": {"this_property": ["Our DFT code, r²SCAN+rVV10 single point with density of states, 2 runs (6 atoms, 144 k-points, 847-point k-mesh for the density of states): 15 to 21 s each on 16 vCPUs (AMD EPYC).", "Of these, the runs added for the analysis of the shells (methods run: r²SCAN+rVV10) used 5.6 vCPU-minutes.", "Of these, the runs added for the analysis of the band edges (methods run: r²SCAN+rVV10) used 4.0 vCPU-minutes.", "A calculation may also rest on runs that weren't added for it."]}}